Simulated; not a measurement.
{"formula": "Ba5Re3O15(NO3)", "space_group": "P6_3cm", "property": "spin–orbit splittings at the band edges", "method": {"name": "r²SCAN with spin–orbit coupling", "program": "dft", "known_error": "In our tests on 11 semiconductors with no atom heavier than tellurium, r²SCAN's split-off energies were typically 5% under the measured ones (in Carrier and Wei, arXiv:cond-mat/0403409), while its gaps are usually too narrow, and its spin splittings have had only one test against measurement (Sakano et al., arXiv:1205.3005)."}, "notes": ["The bands, and so the gap, were made self-consistent with spin–orbit coupling, with no atom moved.", "Coordinates of k are in the reciprocal axes of the conventional cell.", "The remaining notes are on the crystal's structure and ground state.", "The gap in r²SCAN is typically 20 to 30% too narrow, by our tests."], "caution": "The crystal's structure or ground state is in some doubt; see the notes after the results.", "structure": {"cell": {"a": 11.281, "c": 7.697}, "sites": [["Ba", "4b", "1/3", "2/3", 0], ["Ba", "6c", 0.2778, 0, 0.2464], ["Re", "6c", 0.395, 0, 0.7977], ["N", "2a", 0, 0, 0.4136], ["O", "6c", 0.1109, 0, 0.912], ["O", "6c", 0.3036, 0, 0.6157], ["O", "12d", 0.1276, 0.5508, 0.2564], ["O", "12d", 0.1291, 0.3965, 0.9399]], "relaxed_in": "r²SCAN", "starting_structure": "a measured one from the Crystallography Open Database"}, "values": {"r²SCAN_gap_without_the_coupling_eV": 2.79, "r²SCAN_gap_with_the_coupling_eV": 2.78, "valence_top_at": "near k = (0, 0, 0.25)", "conduction_bottom_at": "near k = (0.34, 0.32, 0.25)", "valence_spin_splitting_meV": 0, "conduction_spin_splitting_meV": 0}, "ground_state": {"method": "r²SCAN", "program": "dft", "energy_above_hull_meV_per_atom": 0, "magnetic_order": "none"}, "notes_on_the_results": {"notes": ["Without the coupling, neither edge is a threefold level that lies clear of the other bands, so no split-off energy is given.", "Spins at the valence edge: the band's two branches lie within 1 meV of each other. The edge is a valley away from the k-points at which time reversal makes them meet, so it has no linear coefficient.", "Spins at the conduction edge: the band's two branches lie within 1 meV of each other. The edge is a valley away from the k-points at which time reversal makes them meet, so it has no linear coefficient.", "The remaining notes are on the crystal's structure and ground state.", "The crystal's relaxation moved far from the starting structure."]}, "run_times": {"this_property": ["r²SCAN+SOC single point with band energies (54 atoms, 12 k-points, with a search for the band edges over many further k-points): 4.2 min on 16 vCPUs (AMD EPYC)."]}}